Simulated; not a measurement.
{"material": "amorphous Pr₀.₇La₀.₃O₀.₉₁N₀.₃₉ on GaN", "family": "amorphous insulators on GaN and silicon carbide", "design": {"channel": "GaN", "host": "Pr", "guest": "La", "share": 0.3, "nitrogen": 0.3}, "what": "band alignment of amorphous Pr₀.₇La₀.₃O₀.₉₁N₀.₃₉ on GaN(0001)", "method": "The line-up is the mean of 10 stacks in r²SCAN, and the insulator's edges are the median of 6 vibrating cells in dielectric-dependent PBE0. All were quenched with the learned potential PET-MAD. The channel's edges are HSE06's, with spin–orbit coupling. The code is our DFT code, but for the channel's lattice and spin–orbit shift and the permittivity, which are VASP's. The interfaces are abrupt, with no interlayer. A stack has a gap if r²SCAN gives it over 0.3 eV at its one k-point. The others are averaged in, and the barriers are unsound if they are the majority. The optical permittivity is from r²SCAN in VASP.", "check_against_measurements": {"summary": "Barriers for holes were compared with 18 photoemission values from three groups, mostly of simple oxides on GaN. A change of insulator within one group's values was 0.63 eV off, against 1.03 eV for predicting no change, but among the metal oxides alone it was hardly better than predicting no change. Barriers for electrons failed the same check (1.6 eV off, no better than no change), and oxynitrides, the interface's own dipole and the other properties are unchecked.", "properties": {"barrier for holes": {"bar": "missed, with an error in a change of 0.63 eV, where 0.5 was allowed and predicting no change gives 1.03", "least_change_taken_as_resolved": "0.65 eV"}}, "failed": {"barrier for electrons": "an error in a change of 1.63 eV, against a bar of 0.50 and 1.60 for predicting no change"}}, "known_limit": "Against 12 measured cases on GaN and SiC, ten of this method's conduction edges were within about 0.8 eV, as often high as low. MgO's was about 3 eV too low, and that of an oxide of Al and Ti 1.5 eV too high. So a change in the barrier for electrons between insulators was no better than predicting none. Where our DFT code holds a lanthanide's 4f shell in the core, it uses pslibrary's PAW files with an added f projector. That projector was set by agreement with VASP, so a repeat in VASP isn't wholly independent.", "caveats": ["The learned potential treated Pr as La. DFT has Pr with its 4f shell in the core, so the edges leave out any 4f levels.", "By our own rule, a cell is partly crystallised if its cations' strongest Bragg peak is over half a perfect crystal's. Glassy ones have 0.15 to 0.4 of it, and some lie between.", "The hybrid's gaps of these glasses can miss those of real films by about 2 eV either way. Silica's is 9.9 eV against a measured 8.9 (Afanas'ev and Stesmans, 2000), and MgO's barriers on GaN are 2.3 eV for holes and 0.1 for electrons, against a measured 1.2 and 2.8 (Supardan and colleagues, 2019)."], "percent_of_stacks_with_a_gap": 90.0, "channel_gap_ev": 3.154, "values": {"electron_barrier_ev": 0.372, "hole_barrier_ev": -0.694, "insulator_gap_ev": 2.832, "density_g_cm3": 5.97, "optical_permittivity": 5.085}, "standard_errors_of_sampling": {"electron_barrier_ev": 0.128, "hole_barrier_ev": 0.11, "insulator_gap_ev": 0.122, "density_g_cm3": 0.057, "optical_permittivity": 0.068}, "partly_crystallised_but_counted_with_the_rest": {"stacks": "3 of 10", "cells_of_the_glass": "1 of 6"}, "definitions": "The barrier for holes is the channel's valence edge less the insulator's, and that for electrons is the insulator's conduction edge less the channel's. By our own rule, the glass's valence edge passes over one filled level for every 20 anions, which in oxides usually puts it 0.2 to 0.7 eV under the highest, and with nitrogen can put it further. Its conduction edge passes over up to as many empty levels that are spread over fewer than ten atoms.", "run_times": ["r²SCAN and HSE06 on the channel's crystal in our DFT code (4 atoms): 11 s on 16 vCPUs (Intel Xeon).", "melt, quench and vibrations of the glass with PET-MAD, 6 runs (92 atoms): 854 to 1,510 s each on 4 vCPUs (AMD EPYC, Intel Xeon).", "r²SCAN relaxation of the glass in our DFT code, 6 runs (92 atoms): 516 to 866 s each on 16 vCPUs (AMD EPYC, Intel Xeon).", "levels of the glass in our DFT code, once with HSE06 and twice with dielectric-dependent PBE0, 6 runs (92 atoms): 494 to 630 s each on 16 vCPUs (Intel Xeon).", "melt and quench of the insulator on the channel with PET-MAD, 10 runs (275 atoms): 688 to 1,567 s each on 16 vCPUs (AMD EPYC, Intel Xeon).", "r²SCAN relaxation of the stack in our DFT code, 10 runs (365 atoms): 787 to 1,278 s each on 16 vCPUs (AMD EPYC, Intel Xeon)."]}